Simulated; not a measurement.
{"formula": "MgAl2C2", "space_group": "P-3m1", "property": "lattice thermal conductivity", "of": {"temperature_K": 600}, "method": {"name": "the phonons' Boltzmann equation with three-phonon, four-phonon and isotope scattering, and wave-like tunnelling between branches, on forces from r²SCAN", "program": "The DFT code, phono3py 4.13 and FourPhonon 1.3, with our own scripts for the force constants", "known_error": "In our test of r²SCAN near 300 K on 44 crystals that are bonded in three dimensions, it lay typically 13% above single crystals' measured values and 50% above polycrystals', and one in ten was off by a factor of 2."}, "notes": ["The conductivity is a mean over directions, for the perfect lattice as it is at 0 K, whether or not that survives to this temperature.", "The force constants were fitted to the forces in 114 randomly displaced supercells, with Born charges found by perturbation theory with r²SCAN.", "The strongest bonds set the cubic forces' share, which says little of a loosely held atom.", "The carriers' medians are weighted by the heat that each mode carries, and that of the free path needn't be the product of the other two. These medians follow whichever modes still carry the heat, so more scattering can raise them.", "Branches are counted from the lowest at each wavevector.", "The phonons' mesh has 2,601 wavevectors, and a listed mode's share of the heat is that of all its equivalent wavevectors together. The modes nearest Γ also stand for the longer waves that the mesh misses, so their shares, and those of the lowest frequencies, depend on the mesh.", "Tunnelling between branches is in the conductivity, and is left out of the shares of the heat and of the medians.", "The grains' walls are taken to scatter every phonon. The values by axis within one grain have the bulk crystal's tunnelling.", "Wavevectors q are in the reciprocal axes of the conventional cell.", "The remaining notes are on the crystal's structure and ground state.", "The gap in r²SCAN is typically 20 to 30% too narrow, by our tests."], "structure": {"cell": {"a": 3.373, "c": 5.785}, "sites": [["Mg", "1a", 0, 0, 0], ["Al", "2d", "1/3", "2/3", 0.3506], ["C", "2d", "1/3", "2/3", 0.7296]], "relaxed_in": "r²SCAN", "starting_structure": "a measured one from the Crystallography Open Database"}, "values": {"conductivity_W_per_m_K": 9.4, "conductivity_by_axis_W_per_m_K": {"a": 10, "b": 10, "c": 7.0}, "isotopically_pure_conductivity_W_per_m_K": 9.5, "conductivity_in_100_nm_grains_W_per_m_K": 7.5, "conductivity_by_axis_within_one_100_nm_grain_W_per_m_K": {"a": 8.3, "b": 8.3, "c": 5.9}, "frequency_below_which_heat_is_carried_in_100_nm_grains_cm-1": {"50%": 191, "90%": 458}, "percent_of_heat_by_the_lowest_three_branches_in_100_nm_grains": 56, "lattice_thermal_diffusivity_mm2_per_s": 2.9, "isochoric_heat_capacity_MJ_per_m3_K": 3.28, "heat_carriers": {"median_free_path_nm": 9.6, "median_speed_km_per_s": 5.9, "median_lifetime_ps": 1.6, "percent_of_heat_capacity_that_carries_half_the_heat": 1.7}, "frequency_below_which_heat_is_carried_cm-1": {"50%": 162, "90%": 438}, "percent_of_heat_by_frequency_cm-1": {"0 to 100": 31, "100 to 200": 31, "200 to 300": 16, "300 to 400": 8, "400 to 500": 8, "500 to 600": 2, "over 600": 5}, "percent_of_heat_by_branch": {"1": 15, "2": 26, "3": 24, "4": 11, "5": 5, "6": 3, "7 to 15": 18}, "modes_that_carry_the_most_heat": [{"branch": 3, "at": "q = (1/17, 0, 0)", "equivalent_wavevectors": 6, "frequency_cm-1": 74, "speed_km_per_s": 11, "lifetime_ps": 18, "percent_of_heat": 8.0}, {"branch": 2, "at": "q = (1/17, 0, 0)", "equivalent_wavevectors": 6, "frequency_cm-1": 44, "speed_km_per_s": 7.0, "lifetime_ps": 25, "percent_of_heat": 4.3}, {"branch": 2, "at": "q = (1/17, 0, 1/9)", "equivalent_wavevectors": 6, "frequency_cm-1": 70, "speed_km_per_s": 7.4, "lifetime_ps": 12, "percent_of_heat": 1.9}, {"branch": 3, "at": "q = (0, 1/17, 1/9)", "equivalent_wavevectors": 6, "frequency_cm-1": 98, "speed_km_per_s": 11, "lifetime_ps": 4.9, "percent_of_heat": 1.7}, {"branch": 1, "at": "q = (1/17, 0, 1/9)", "equivalent_wavevectors": 6, "frequency_cm-1": 60, "speed_km_per_s": 6.9, "lifetime_ps": 12, "percent_of_heat": 1.7}, {"branch": 2, "at": "q = (1/17, 1/17, 1/9)", "equivalent_wavevectors": 12, "frequency_cm-1": 86, "speed_km_per_s": 7.8, "lifetime_ps": 5.8, "percent_of_heat": 1.7}, {"branch": 3, "at": "q = (1/17, 1/17, 1/9)", "equivalent_wavevectors": 12, "frequency_cm-1": 136, "speed_km_per_s": 10, "lifetime_ps": 2.8, "percent_of_heat": 1.4}, {"branch": 3, "at": "q = (1/17, 1/17, 0)", "equivalent_wavevectors": 6, "frequency_cm-1": 123, "speed_km_per_s": 10, "lifetime_ps": 4.8, "percent_of_heat": 1.2}], "heat_capacity_weighted_anharmonic_linewidth_percent_of_frequency": 3.2, "cubic_forces_at_classical_thermal_displacements_percent_of_harmonic": 18, "four_phonon_percent_of_heat_carrying_phonons_scattering": 14, "tunnelling_percent_of_conductivity": 7}, "ground_state": {"method": "r²SCAN", "program": "dft", "energy_above_hull_meV_per_atom": 0, "magnetic_order": "none"}, "notes_on_the_results": {"notes": ["The conductivity would be 17% higher without four-phonon scattering, and 1% lower in the relaxation-time approximation.", "Our own correction for the longest sound waves, which phono3py's mesh samples poorly, gives 9% of the conductivity.", "Tunnelling isn't calculated again for the mean values without four-phonon scattering, with one isotope of each element and in grains, but is held at 0.61 W/(m K).", "By the fitted force constants, the lowest optical mode at Γ is 220 cm⁻¹, moving the atoms mostly perpendicular to c, with 76% of its kinetic energy on Mg and 16% on Al; and the lowest mode of the waves that double the cell, at A, is 126 cm⁻¹, moving the atoms mostly perpendicular to c, with 69% of its kinetic energy on Al and 31% on C.", "A separate calculation of its harmonic spectrum, by frozen waves, found no imaginary mode at its own wavevectors."]}, "run_times": {"this_property": ["Drawing of randomly displaced supercells: 1 s on 4 vCPUs (AMD EPYC).", "r²SCAN single point, 114 runs: from 7 s to 13 s (both of those: 30 atoms, 15 k-points) on 4 vCPUs (AMD EPYC), summing to 18 min.", "r²SCAN single point, 4 runs (30 atoms): from 6 s to 7 s (both of those: 42 k-points) on 16 vCPUs (AMD EPYC), summing to 25 s.", "r²SCAN DFPT permittivity and Born charges with their ground state (5 atoms, 196 k-points, further k-points of its own for the field's response): 12 s on 4 vCPUs (AMD EPYC).", "phono3py and FourPhonon, phonon Boltzmann transport with three-phonon scattering and randomly sampled four-phonon processes, after a fit of force constants to given forces (5 atoms, 2,601 three-phonon q-points): 2.5 min on 16 vCPUs (AMD EPYC).", "Together these used 2.0 vCPU-hours."]}}